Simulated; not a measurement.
{"material": "amorphous SiO₂/largely crystalline HfO₂ with an oxide layer of 50% Lu and 50% P", "family": "dipole layers between amorphous silica and largely crystalline hafnia", "design": {"dopant": "P", "codopant": "Lu", "share": 50}, "added_cations_1e14_per_cm2": {"Lu": 3.63, "P": 3.63}, "method": "Learned potentials made this structure. NEP89 quenched the two films, and PET-MAD relaxed them, and then, with every mass set to 25 u, melted the middle of the stack at 5000 K, held it at 3200 K for 4.5 ps, cooled it to 1400 K in 9 ps and then to 100 K, and relaxed it. r²SCAN at 500 eV (PAW, Γ point, dipole correction) then relaxed it for up to 12 steps, towards 0.12 eV/Å. Atoms tagged 0 stayed where the potentials put them, and those tagged 2 moved as one body. The undoped stacks' and crystalline oxides' values were calculated beforehand in the DFT code, with the same PAW files. A threshold shift is the vacuum step of a blank, which is the same stack with a layer of HfO₂, less this stack's. In trials with P alone, no chain of bonds joined the silica to the hafnia in 3 of 16 cells. The shift of such a cell is that of two separate faces with the oxide between them, and not of a bonded gate stack.", "check_against_measurements": "This method missed its check: for six elements, differences between mean shifts were 0.32 V off, where 0.25 was allowed and predicting no change gives 0.44. That supports a large change's direction, and not its size. The other quantities are unchecked. No measured shift was compared for Lu. No measured shift was compared for P.", "limits": "There is no silicon channel, gate metal or fixed charge, and the layer was put at the interface by hand. The potentials have no explicit long-range electrostatics. PET-MAD's energies favour large dipoles more than r²SCAN's do, so it probably exaggerates differences between layers. The slab's free faces can set its gap. The melt's height is fixed by an assumed volume for each oxide, which the added thickness mostly repeats.", "note": "This is one small glass. Its step scatters from glass to glass by 0.6 to 1.2 V, depending on the layer, so only the mean of many is a prediction. A state's shares are as the DFT code divides it among the atoms, and another division would give other shares.", "zero_of_the_shifts": "The blank only adds HfO₂ to HfO₂, which should shift nothing, yet its vacuum step lies 0.26 ± 0.05 V from that of the stack with no layer, for an unknown cause. So the zero of these shifts is unsure by about that much, and those from the blank were mostly more negative than the measured ones.", "threshold_shift_of_all_cells_V": {"mean": -0.295, "standard_error": 0.094, "cells": 126, "mean_from_the_stack_with_no_layer": -0.034}, "r2SCAN": {"vacuum_step_hafnia_less_silica_eV": -3.265, "slab_gap_eV": 3.06, "highest_filled_state_shares": {"O": 0.95, "Si": 0.03, "Hf": 0.0, "Lu": 0.02, "P": 0.0}, "lowest_empty_state_shares": {"O": 0.39, "Si": 0.0, "Hf": 0.61, "Lu": 0.0, "P": 0.0}, "threshold_shift_V": 2.238, "largest_force_left_eV_per_angstrom": 0.089, "dopants": {"Lu": {"effective_coordination_number": 4.35, "oxygen_bond_angstrom": 2.135, "share_of_its_oxygens_on_Si": 0.31, "share_of_its_oxygens_on_Hf": 0.38}, "P": {"effective_coordination_number": 3.94, "oxygen_bond_angstrom": 1.537, "share_of_its_oxygens_on_Si": 0.07, "share_of_its_oxygens_on_Hf": 0.47}}, "Si_O_Si_bridges": 45, "oxygens_on_one_Si": 6, "O_O_bonds": 0}, "structure_from_the_learned_potentials": {"cell_angstrom": [10.5, 10.5, 30.0], "elements": "O Si O Si O O O O O O Si O Si O O O O Si O Si O O O Si O O Si O O O O Si Si Si O O Si O Si O O O O O O O Si Si Si O Si O Si Si O Si O O O O Si O Si Si O O O O O O Si O O Hf O O O O O O O Hf O O Hf O O Hf Hf Hf Hf O O O O O Hf O O O O O Hf O Hf Hf Hf O Hf O Hf Hf O O O Hf O Hf Hf O O O O Hf O O O O O O Hf O O Hf O O Hf O O Hf Hf O O O O O O Lu P O Lu O O O O P O O Lu O O P P O Lu O O O", "tags": "100011000101101101011011100110011111000111001110001001111000010000000100112112122211122211122211212112212121122112112112212212222112221121122211111111111111111111111111", "positions_angstrom": [[1.189, 5.994, 12.709], [8.499, 0.38, 6.668], [6.005, 5.307, 8.26], [9.253, 5.872, 7.203], [6.857, 0.336, 12.734], [7.17, 3.944, 10.075], [2.183, 1.842, 8.448], [8.112, 10.235, 8.111], [0.698, 2.908, 6.528], [6.632, 8.633, 9.061], [9.8, 2.844, 7.375], [9.713, 5.274, 10.795], [0.974, 1.81, 9.533], [5.594, 0.103, 7.641], [1.023, 2.999, 10.614], [1.027, 0.434, 10.363], [1.512, 9.627, 8.117], [7.907, 7.691, 9.496], [10.091, 1.973, 8.712], [0.017, 6.371, 11.717], [4.559, 3.904, 10.244], [7.318, 10.379, 5.656], [6.489, 0.768, 10.119], [4.371, 3.362, 11.799], [8.687, 8.833, 10.385], [7.854, 5.862, 6.37], [1.434, 7.113, 6.353], [9.373, 7.326, 12.54], [3.018, 8.37, 10.014], [1.994, 0.681, 6.088], [9.397, 4.352, 7.741], [9.757, 8.561, 11.528], [1.14, 0.105, 11.94], [1.326, 2.997, 12.211], [0.072, 5.126, 17.18], [3.82, 7.542, 12.48], [5.011, 2.874, 6.453], [5.503, 6.865, 6.152], [4.252, 7.87, 6.16], [7.436, 6.482, 10.504], [2.371, 9.633, 12.205], [1.296, 1.463, 12.779], [9.069, 6.907, 8.466], [4.816, 9.271, 5.444], [0.48, 7.702, 10.825], [2.823, 3.583, 12.295], [8.066, 5.034, 10.951], [2.5, 8.381, 8.509], [2.096, 2.129, 6.844], [8.59, 2.023, 6.645], [3.566, 8.761, 11.488], [5.71, 4.23, 5.872], [5.738, 3.947, 9.136], [9.145, 3.925, 13.637], [8.105, 4.573, 12.543], [5.766, 0.517, 11.589], [0.121, 3.691, 13.015], [1.685, 7.072, 7.973], [0.053, 6.23, 6.235], [9.991, 10.393, 6.362], [1.025, 9.971, 6.587], [5.247, 4.055, 12.942], [6.66, 10.376, 8.823], [6.28, 5.552, 6.659], [3.852, 8.416, 7.627], [5.303, 1.534, 5.571], [3.381, 3.003, 6.419], [5.571, 2.79, 7.997], [1.128, 8.597, 5.758], [4.732, 1.765, 11.8], [5.718, 0.02, 6.018], [2.946, 6.941, 5.668], [0.985, 0.258, 20.815], [9.734, 6.701, 20.385], [6.243, 9.148, 22.736], [4.89, 4.613, 16.552], [2.41, 7.703, 18.721], [6.24, 3.901, 22.737], [2.386, 2.827, 19.607], [7.993, 3.575, 24.548], [7.993, 8.827, 24.549], [4.491, 5.016, 23.031], [7.829, 10.267, 20.932], [9.749, 10.318, 18.856], [9.574, 1.113, 20.315], [9.741, 9.15, 22.732], [0.999, 1.133, 24.496], [7.991, 10.264, 23.022], [1.023, 3.931, 18.562], [2.963, 1.093, 20.424], [7.918, 3.695, 18.977], [9.745, 1.175, 22.541], [4.493, 1.133, 24.495], [2.739, 3.902, 22.738], [10.034, 2.719, 19.109], [7.582, 10.031, 16.308], [4.493, 10.263, 23.023], [4.648, 10.346, 20.998], [0.99, 3.573, 24.556], [8.77, 4.983, 20.2], [10.028, 7.742, 18.759], [6.242, 6.426, 22.546], [2.741, 7.679, 24.127], [6.174, 4.484, 19.167], [2.741, 2.426, 24.123], [5.981, 0.509, 16.948], [9.742, 2.429, 24.124], [4.697, 2.271, 20.399], [0.982, 9.146, 19.251], [0.987, 8.826, 24.55], [0.992, 5.014, 23.03], [2.683, 6.637, 20.4], [7.919, 7.521, 20.527], [2.744, 1.179, 22.535], [4.578, 7.664, 20.185], [4.361, 3.898, 19.29], [4.488, 3.573, 24.551], [6.313, 8.496, 20.669], [4.152, 8.716, 18.317], [9.745, 3.898, 22.737], [7.985, 1.136, 24.493], [1.072, 5.304, 20.239], [0.998, 6.386, 24.499], [0.99, 10.266, 23.022], [8.219, 4.471, 17.08], [2.746, 6.429, 22.543], [2.74, 9.154, 22.741], [9.741, 6.425, 22.546], [7.994, 6.385, 24.501], [2.806, 10.212, 19.0], [6.323, 1.075, 20.274], [6.24, 1.176, 22.537], [4.493, 8.823, 24.549], [6.243, 7.677, 24.128], [4.563, 9.678, 16.692], [7.923, 2.326, 20.582], [9.742, 7.681, 24.125], [4.018, 5.068, 20.807], [6.022, 9.679, 18.989], [6.24, 2.428, 24.121], [7.994, 5.015, 23.028], [4.492, 6.383, 24.505], [10.157, 10.297, 15.378], [6.713, 1.796, 18.408], [1.038, 7.879, 20.882], [2.109, 0.58, 15.905], [1.695, 8.899, 14.757], [2.44, 7.089, 13.891], [9.256, 5.396, 16.399], [8.552, 2.598, 14.253], [8.018, 0.652, 14.4], [1.647, 2.764, 16.991], [2.984, 6.017, 15.67], [0.936, 9.21, 17.098], [3.034, 5.099, 18.1], [3.875, 5.717, 16.85], [8.886, 6.866, 16.42], [6.215, 1.584, 15.328], [9.186, 8.898, 17.094], [3.964, 1.81, 17.308], [4.861, 9.702, 11.35], [2.776, 1.971, 16.34], [1.096, 9.883, 15.72], [10.206, 9.901, 12.331], [5.214, 3.341, 14.849], [3.254, 2.582, 15.043], [4.611, 6.941, 17.379], [9.4, 4.994, 14.903]]}, "structure_after_r2SCAN": {"cell_angstrom": [10.5, 10.5, 30.0], "elements": "O Si O Si O O O O O O Si O Si O O O O Si O Si O O O Si O O Si O O O O Si Si Si O O Si O Si O O O O O O O Si Si Si O Si O Si Si O Si O O O O Si O Si Si O O O O O O Si O O Hf O O O O O O O Hf O O Hf O O Hf Hf Hf Hf O O O O O Hf O O O O O Hf O Hf Hf Hf O Hf O Hf Hf O O O Hf O Hf Hf O O O O Hf O O O O O O Hf O O Hf O O Hf O O Hf Hf O O O O O O Lu P O Lu O O O O P O O Lu O O P P O Lu O O O", "tags": "100011000101101101011011100110011111000111001110001001111000010000000100112112122211122211122211212112212121122112112112212212222112221121122211111111111111111111111111", "positions_angstrom": [[1.385, 5.804, 12.304], [8.499, 0.38, 6.668], [6.005, 5.307, 8.26], [9.253, 5.872, 7.203], [6.896, 0.11, 12.609], [7.185, 3.881, 9.997], [2.183, 1.842, 8.448], [8.112, 10.235, 8.111], [0.698, 2.908, 6.528], [6.629, 8.638, 9.084], [9.8, 2.844, 7.375], [9.719, 5.168, 10.647], [0.972, 1.793, 9.52], [5.594, 0.103, 7.641], [1.053, 2.975, 10.61], [0.996, 0.411, 10.341], [1.512, 9.627, 8.117], [7.892, 7.667, 9.493], [10.091, 1.973, 8.712], [0.104, 6.251, 11.489], [4.594, 3.902, 10.294], [7.318, 10.379, 5.656], [6.482, 0.817, 10.086], [4.404, 3.368, 11.836], [8.647, 8.76, 10.458], [7.854, 5.862, 6.37], [1.434, 7.113, 6.353], [9.552, 7.148, 12.487], [3.004, 8.325, 10.015], [1.994, 0.681, 6.088], [9.397, 4.352, 7.741], [9.804, 8.44, 11.492], [1.12, 0.055, 11.903], [1.322, 2.94, 12.202], [-0.475, 4.689, 17.202], [3.883, 7.556, 12.45], [5.011, 2.874, 6.453], [5.503, 6.865, 6.152], [4.252, 7.87, 6.16], [7.439, 6.422, 10.477], [2.38, 9.627, 12.183], [1.218, 1.407, 12.762], [9.069, 6.907, 8.466], [4.816, 9.271, 5.444], [0.471, 7.638, 10.651], [2.848, 3.445, 12.336], [8.082, 4.964, 10.849], [2.5, 8.381, 8.509], [2.096, 2.129, 6.844], [8.59, 2.023, 6.645], [3.567, 8.766, 11.457], [5.71, 4.23, 5.872], [5.738, 3.947, 9.136], [9.09, 3.736, 13.493], [8.101, 4.439, 12.412], [5.788, 0.493, 11.537], [0.132, 3.673, 13.008], [1.685, 7.072, 7.973], [0.053, 6.23, 6.235], [9.991, 10.393, 6.362], [1.025, 9.971, 6.587], [5.159, 4.127, 13.04], [6.66, 10.376, 8.823], [6.28, 5.552, 6.659], [3.852, 8.416, 7.627], [5.303, 1.534, 5.571], [3.381, 3.003, 6.419], [5.571, 2.79, 7.997], [1.128, 8.597, 5.758], [4.895, 1.803, 11.949], [5.718, 0.02, 6.018], [2.946, 6.941, 5.668], [0.646, -0.272, 20.524], [9.441, 6.181, 20.088], [5.907, 8.603, 22.417], [4.44, 4.053, 16.665], [2.114, 7.254, 18.447], [5.904, 3.356, 22.418], [2.009, 2.34, 19.386], [7.657, 3.03, 24.229], [7.656, 8.282, 24.23], [4.154, 4.471, 22.712], [7.492, 9.73, 20.627], [9.408, 9.806, 18.558], [9.234, 0.575, 20.016], [9.405, 8.604, 22.414], [0.663, 0.588, 24.177], [7.655, 9.719, 22.704], [0.638, 3.452, 18.406], [2.632, 0.613, 20.121], [7.596, 3.168, 18.71], [9.408, 0.63, 22.222], [4.157, 0.588, 24.176], [2.403, 3.358, 22.419], [9.683, 2.168, 18.821], [7.341, 9.609, 16.053], [4.157, 9.718, 22.704], [4.317, 9.819, 20.681], [0.654, 3.028, 24.237], [8.474, 4.457, 19.896], [9.728, 7.261, 18.487], [5.906, 5.881, 22.227], [2.405, 7.134, 23.808], [5.879, 3.935, 19.045], [2.405, 1.881, 23.804], [5.737, 0.037, 16.65], [9.406, 1.884, 23.805], [4.362, 1.75, 20.067], [0.676, 8.631, 18.995], [0.651, 8.281, 24.231], [0.656, 4.469, 22.711], [2.408, 6.077, 20.066], [7.619, 6.994, 20.27], [2.408, 0.634, 22.216], [4.258, 7.155, 19.908], [4.068, 3.347, 18.891], [4.151, 3.028, 24.232], [6.01, 7.961, 20.355], [3.838, 8.303, 18.046], [9.409, 3.353, 22.418], [7.649, 0.591, 24.174], [0.716, 4.759, 20.101], [0.662, 5.841, 24.18], [0.654, 9.72, 22.703], [7.735, 3.943, 16.754], [2.41, 5.884, 22.224], [2.404, 8.609, 22.422], [9.405, 5.88, 22.227], [7.658, 5.84, 24.182], [2.472, 9.752, 18.701], [5.985, 0.56, 19.98], [5.904, 0.631, 22.218], [4.157, 8.278, 24.23], [5.907, 7.132, 23.809], [4.253, 9.259, 16.415], [7.588, 1.792, 20.308], [9.406, 7.136, 23.806], [3.696, 4.507, 20.487], [5.727, 9.177, 18.683], [5.904, 1.883, 23.802], [7.658, 4.47, 22.709], [4.156, 5.838, 24.186], [9.934, 9.895, 15.16], [6.393, 1.312, 18.131], [0.732, 7.354, 20.595], [1.782, 0.222, 15.839], [1.55, 8.567, 14.548], [2.483, 6.799, 13.697], [8.796, 4.969, 16.287], [8.547, 2.348, 14.021], [7.977, 0.414, 14.277], [1.387, 2.496, 16.739], [2.707, 5.487, 15.486], [0.66, 8.714, 16.838], [2.613, 4.785, 18.025], [3.492, 5.277, 16.748], [8.314, 6.4, 16.378], [6.075, 1.276, 15.17], [8.904, 8.426, 16.817], [3.623, 1.43, 17.239], [4.802, 9.763, 11.246], [2.501, 1.605, 16.188], [0.866, 9.478, 15.517], [10.237, 9.773, 12.306], [5.025, 3.028, 14.774], [3.098, 2.123, 14.907], [4.303, 6.495, 17.143], [9.19, 4.741, 14.821]]}, "run_times": ["melt and quench of 2 cells with the learned potential PET-MAD, 64 runs (168 atoms): 2,691 to 5,800 s each on 4 vCPUs (AMD EPYC, Intel Xeon).", "r²SCAN relaxation, 128 runs (168 atoms): 142 to 1,393 s each on 16 vCPUs (AMD EPYC, Intel Xeon).", "HSE06 single point, 4 runs (168 atoms): 432 to 876 s each on 16 vCPUs (AMD EPYC, Intel Xeon)."]}